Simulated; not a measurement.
{"formula": "TlRhPaS3", "space_group": "Cmcm", "property": "Bader charges", "method": {"name": "r²SCAN, with Bader's analysis of the density", "program": "our DFT code", "known_error": "In our tests on over 100 crystals, our DFT code's and VASP's mean charges of an element differed by 0.01 e in the median, and by about 0.3 e at most, in perchlorates, where our DFT code's match a calculation with all the electrons."}, "notes": ["Sites are numbered by element in the order of the structure's list, and are given only where an element's atoms differ by 0.05 e or more.", "A Bader charge is not an oxidation state: in a salt it's usually smaller, and in an alloy it also counts how the atoms share the space.", "Our own script averages the atoms' charges, and gives any maximum of the density on a bond between two like atoms of a non-metal or metalloid to those atoms.", "Electrons between the atoms, as in an electride, count as an atom's unless the density has a maximum there.", "The values leave out spin–orbit coupling.", "The remaining notes are on the crystal's structure and ground state.", "Few compounds of Pa have been made, so a missing competing phase is likelier than usual.", "r²SCAN puts the filled 5f levels of protactinium too high and the empty ones too low, which can close a gap."], "values": {"mean_charges_e": {"Tl": 0.66, "Rh": -0.02, "Pa": 2.14, "S": -0.93}, "charges_of_unlike_sites_e": {"S1": -0.8, "S2": -0.99}, "mean_basin_volumes_Å3": {"Tl": 28.6, "Rh": 18.0, "Pa": 18.4, "S": 24.7}}, "structure": {"cell": {"a": 3.729, "b": 14.629, "c": 10.195}, "sites": [["Tl", "4c", 0, 0.2476, 0.25], ["Rh", "4c", 0, 0.5337, 0.25], ["Pa", "4a", 0, 0, 0], ["S", "4c", 0, 0.9378, 0.25], ["S", "8f", 0, 0.3708, 0.5529]], "relaxed_in": "r²SCAN", "starting_structure": "a calculated one from the Alexandria database"}, "ground_state": {"method": "r²SCAN", "program": "our DFT code", "energy_above_hull_meV_per_atom": 0, "magnetic_order": "none"}, "run_times": {"this_property": ["Our DFT code, r²SCAN single point with Bader charges (12 atoms, 432 k-points): 16 s on 16 vCPUs (AMD EPYC)."]}}